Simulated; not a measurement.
{"formula": "BaSr3S4", "space_group": "Cmmm", "property": "large polarons", "method": {"name": "r²SCAN+rVV10, by Fröhlich's model and Feynman's solution of it, from the band masses, the Born charges and the vibrations at Γ, with the response to a field in r²SCAN", "program": "dft", "known_error": "In our tests on six simple semiconductors and halides, the electrons' coupling lay within 20% of the value that follows from measurements in five (listed by Devreese, arXiv:cond-mat/0004497) and was half of it in CuCl (whose measured phonon we took from memory), and holes, edges of d or f bands and compounds of Pb, Bi or Po weren't tested."}, "notes": ["Masses are in electron masses, at the polar phonons' energy from each band edge, and α is the Fröhlich coupling. The model leaves out short-range forces, which can trap a carrier whatever its α.", "Here k is in the reciprocal vectors of the cell that is given.", "The remaining notes are on the crystal's structure and ground state.", "The gap in r²SCAN+rVV10 is typically 20 to 30% too narrow, by our tests."], "values": {"electron_frohlich_coupling": null, "electron_polaron_binding_meV": null, "electron_polaron_mass_m_e": null, "hole_frohlich_coupling": 2.59, "hole_polaron_binding_meV": 93, "hole_polaron_mass_m_e": 1.5, "mean_longitudinal_polar_phonon_meV": 35}, "structure": {"cell": {"a": 8.655, "b": 12.23, "c": 4.321}, "sites": [["Ba", "2a", 0, 0, 0], ["Sr", "2b", 0.5, 0, 0], ["Sr", "4f", 0.25, 0.25, 0.5], ["S", "4h", 0.2598, 0, 0.5], ["S", "4i", 0, 0.2547, 0]], "relaxed_in": "r²SCAN+rVV10", "starting_structure": "a calculated one from the Alexandria database"}, "ground_state": {"method": "r²SCAN+rVV10", "program": "dft", "energy_above_hull_meV_per_atom": 16, "magnetic_order": "none"}, "notes_on_the_results": {"notes": ["ε∞ is 4.34 and ε₀ is 11.0, and 1/ε∞ − 1/ε₀, as a mean over directions, is 0.139. The longitudinal polar modes that screen most lie at about 35 meV.", "Electrons, at the zone-boundary point k = (0, 1, 0.5): the conductivity mass is 0.44, and α uses ⟨√m⟩² = 0.46, over 2 bands. Summed over the polar modes, α is 1.87, and with a mean phonon of 35 meV the length √(ħ/2mω) is 15.5 Å. The polaron is bound by 66.5 meV, and its mass is 0.63. The bands' mixing, which is left out, would make the polaron heavier. None of these numbers for the electrons counts as a value, since in r²SCAN+rVV10 another valley at Γ, or a flat stretch of the band, lies within 0.05 eV of their edge, and the model leaves that out.", "Holes, at Γ: the conductivity mass is 0.87, and α uses ⟨√m⟩² = 0.87, over 3 bands. Summed over the polar modes, α is 2.59, and with a mean phonon of 35 meV the length √(ħ/2mω) is 11.2 Å. The polaron is bound by 92.9 meV, and its mass is 1.5. The bands' mixing, which is left out, would make the polaron heavier. By direction and band, the masses run from about 0.24 to 1.9 or more, so one mass stands for them only roughly."]}, "run_times": {"this_property": ["r²SCAN+rVV10 finite-difference Γ-point phonons with their ground state (8 atoms, 80 k-points): 32 s on 16 vCPUs (AMD EPYC).", "r²SCAN DFPT permittivity and Born charges with their ground state (8 atoms, 80 k-points, further k-points of its own for the field's response): 8 s on 16 vCPUs (AMD EPYC).", "r²SCAN+rVV10 single point with band energies, 4 runs (8 atoms, 54 k-points): from 6 s (bands at 4 k-points) to 13 s (bands at 56 k-points) on 4 vCPUs (AMD EPYC), summing to 39 s.", "Together these used 13 vCPU-minutes."]}}